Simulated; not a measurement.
{"formula": "SrAg2SiSe2S2", "space_group": "C2", "property": "refractive index and optical absorption", "method": {"name": "r²SCAN by independent particles, moved to HSE06's gap, without excitons, local fields, phonons or spin–orbit coupling", "program": "dft", "known_error": "In our tests on 54 crystals with direct gaps over 1.2 eV, it missed the refractive index measured below the gap by 3% on average, while Abbe numbers were about a quarter too high, and absorption near the edge was often only half the measured."}, "notes": ["The onsets share the error of HSE06's gap. In our tests on 80 compounds of Cu or Ag, HSE06 missed the measured gap by 0.35 eV on average, and was usually too narrow.", "Coordinates of k are in the reciprocal axes of the conventional cell.", "The remaining notes are on the crystal's structure and ground state.", "r²SCAN puts Cu's and Ag's filled d levels too high, so such a compound's gap is typically 0.6 to 1.1 eV too narrow, and can close."], "caution": "Some of these results are doubtful; see the notes after them.", "values": {"refractive_index_at_long_wavelengths": 2.47, "electronic_permittivity": 6.08, "refractive_index_at_589_nm": 2.64, "refractive_index_at_589_nm_by_polarisation": {"at 29° from a": 2.5, "at 12° from c": 2.68, "along b": 2.73}, "birefringence_at_long_wavelengths": 0.181, "birefringence_at_589_nm": 0.236, "abbe_number": null, "onset_of_direct_absorption_at_1_per_μm_eV": 2.72, "onset_above_band_gap_eV": 1.37, "onset_of_direct_absorption_at_10_per_μm_eV": 3.35, "direct_absorption_at_589_nm_per_μm": 0.15, "efficiency_of_an_ideal_solar_cell_0.5_μm_thick_by_direct_absorption_percent": 6.2}, "structure": {"cell": {"a": 10.352, "b": 6.9, "c": 7.039, "beta": 131.32}, "sites": [["Ag", "4c", 0.1958, 0, 0.6815], ["Sr", "2a", 0, 1.0045, 0], ["Si", "2b", 0, 0.4922, 0.5], ["Se", "4c", 0.1583, 0.6876, 0.849], ["S", "4c", 0.1621, 0.3183, 0.4833]], "relaxed_in": "r²SCAN", "starting_structure": "a calculated one from the Open Quantum Materials Database"}, "ground_state": {"method": "r²SCAN", "program": "dft", "energy_above_hull_meV_per_atom": 22, "magnetic_order": "none"}, "notes_on_the_results": {"notes": ["Every transition is moved up by 0.51 eV, which makes the least direct gap 1.78 eV, as in HSE06. The band gap in HSE06 is 1.35 eV, and without phonons nothing is absorbed between the two.", "The transition across r²SCAN's least direct gap, at the zone-boundary point k = (1, 0, 0), is weak: its Kane energy 2|p|²/m is 0.08 eV, as a mean over polarisations. The first transition at that point whose mean Kane energy is 1 eV or more lies 1.49 eV higher.", "Direct absorption that is under 1 per μm, but can still matter in a thick piece, begins at the least direct gap of 1.78 eV.", "Some polarisation reaches 1 per μm at 2.61 eV, and at 2.95 eV all of them do, a spread of 0.34 eV. The first polarisation lies along b and the last at 14° from c, 90° apart.", "Up to 9 eV, the mean ε₂, smoothed, has peaks of 9.0 at 5.1 eV and 8.5 at 6.1 eV.", "Light of 589 nm lies above the direct gap, so the index there is the real part of a complex one, which we haven't tested and which can change fast with the wavelength. The mean index rises by 0.1558 from 656 to 486 nm, for an Abbe number of 10.5, which doesn't count, since the crystal absorbs at or near those wavelengths.", "Sunlight (AM1.5G) offers 34.7 mA/cm² above the band gap of 1.35 eV, of which a film 500 nm thick on a mirror, with no reflection at its front, absorbs 6.6 by direct transitions. With only the radiative loss of a perfect absorber with that gap, a film's efficiency would be 6.2%. With so indirect a gap a real film also absorbs with a phonon's help, as silicon does, and could be far more efficient."]}, "run_times": {"this_property": ["HSE06 single point with band energies (8 atoms, 100 k-points, bands at 1 k-point): 37 s on 16 vCPUs (AMD EPYC).", "HSE06 single point (8 atoms, 100 k-points): 83 s on 16 vCPUs (AMD EPYC).", "r²SCAN single point with independent-particle optics, 2 runs (8 atoms, 180 k-points): 32 s (1 k-point for the optics, 18 empty bands) and 5.7 min (41 empty bands) on 4 vCPUs (AMD EPYC).", "Together these used 57 vCPU-minutes."]}}